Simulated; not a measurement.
{"formula": "Cs3Sn2Br4Cl3", "space_group": "Immm", "property": "spin–orbit splittings at the band edges", "method": {"name": "r²SCAN with spin–orbit coupling", "program": "dft", "known_error": "In our tests on 11 semiconductors with no atom heavier than tellurium, r²SCAN's split-off energies were typically 5% under the measured ones (in Carrier and Wei, arXiv:cond-mat/0403409), while its gaps are usually too narrow, and its spin splittings have had only one test against measurement (Sakano et al., arXiv:1205.3005)."}, "notes": ["The bands, and so the gap, were made self-consistent with spin–orbit coupling, with no atom moved.", "The crystal has an inversion, which with time reversal keeps every level twofold, so no band's spins are split.", "Coordinates of k are in the reciprocal axes of the conventional cell.", "The remaining notes are on the crystal's structure and ground state.", "With spin–orbit coupling a gap in r²SCAN+rVV10 is usually too narrow, so it needn't be nearer the real one than the gap without."], "caution": "The crystal's structure or ground state is in some doubt; see the notes after the results.", "structure": {"cell": {"a": 5.521, "b": 5.759, "c": 28.812}, "sites": [["Cs", "2a", 0, 0, 0], ["Cs", "4i", 0, 0, 0.1785], ["Sn", "4i", 0, 0, 0.4031], ["Br", "4i", 0, 0, 0.3016], ["Br", "4j", 0.5, 0, 0.0916], ["Cl", "2c", 0.5, 0.5, 0], ["Cl", "4j", 0.5, 0, 0.4057]], "relaxed_in": "r²SCAN+rVV10", "starting_structure": "a calculated one from the Alexandria database"}, "values": {"r²SCAN_gap_without_the_coupling_eV": 1.11, "r²SCAN_gap_with_the_coupling_eV": 0.98, "valence_top_at": "zone-boundary point k = (0.5, 0.5, 0)", "conduction_bottom_at": "zone-boundary point k = (0.5, 0.5, 0)", "valence_spin_splitting_meV": 0, "valence_spin_splitting_coefficient_α_eV_Å": 0, "conduction_spin_splitting_meV": 0, "conduction_spin_splitting_coefficient_α_eV_Å": 0}, "ground_state": {"method": "r²SCAN+rVV10", "program": "dft", "energy_above_hull_meV_per_atom": 16, "magnetic_order": "none"}, "notes_on_the_results": {"notes": ["Without the coupling, neither edge is a threefold level that lies clear of the other bands, so no split-off energy is given.", "The remaining notes are on the crystal's structure and ground state.", "The crystal's relaxation began in space group Imm2 with 12 atoms in the primitive cell, and ended within 0.03 Å of the higher symmetry of space group Immm.", "At its size, the gap in r²SCAN+rVV10 is typically 20 to 40% too narrow, by our tests, and can be under half the real one."]}, "run_times": {"this_property": ["r²SCAN single point, 2 runs (12 atoms): 16 s (25 k-points) and 16 s (96 k-points) on 4 vCPUs (Intel Xeon).", "r²SCAN single point with band energies (12 atoms, 25 k-points, bands at 47 k-points): 16 s on 16 vCPUs (Intel Xeon).", "r²SCAN single point with band energies (12 atoms, 25 k-points, bands at 9 k-points): 23 s on 4 vCPUs (Intel Xeon).", "r²SCAN+SOC single point with band energies (12 atoms, 25 k-points, with a search for the band edges over many further k-points): 36 s on 16 vCPUs (Intel Xeon).", "Together these used 18 vCPU-minutes."]}}